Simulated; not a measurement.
{"formula": "NbNi5", "space_group": "F-43m", "property": "magnetic moments under pressure", "method": {"name": "r²SCAN, from cells of slightly less and more volume with the shape and atoms relaxed, at 0 K", "program": "dft", "known_error": "In our tests of r²SCAN on three strongly magnetic metals, the net moment's fall with pressure was within 12% of the measured one in two of them, but three times too small in YFe₂, and in 29 crystals whose d ln m/d ln V was 1 or more, another meta-GGA found no magnetic order in half, and typically differed by a factor of two in the rest."}, "caution": "The crystal's structure or ground state is in some doubt; see the notes after the results.", "values": {"log_moment_slope_with_log_volume": null, "hydrostatic_bulk_modulus_GPa": 221}, "structure": {"cell": {"a": 6.532}, "sites": [["Nb", "4a", 0, 0, 0], ["Ni", "4c", 0.25, 0.25, 0.25], ["Ni", "16e", 0.6243, 0.6243, 0.6243]], "relaxed_in": "r²SCAN", "starting_structure": "a calculated one from the Alexandria database"}, "ground_state": {"method": "r²SCAN", "program": "dft", "energy_above_hull_meV_per_atom": 11, "magnetic_order": "ferromagnetic", "kind_of_order_is_decided_in_this_method": false}, "notes_on_the_results": {"notes": ["With 2% less and more volume (steps of 0.02 in ln V), and the shape and atoms relaxed, in the same magnetic order, the pressure changes by +4.48 and −4.37 GPa, which is a bulk modulus of 221 GPa.", "The moments are lost when squeezed, so no slope is given. From the squeezed cell to the stretched one, the integral of the spin density's size is 0.000, 0.195 and 0.218 μB per atom.", "The remaining notes are on the crystal's structure and ground state.", "The magnetic order is undecided, since the lowest states are too close to rank with confidence. DFT often gives a metal weak moments that the real one lacks, so this one's may not be real."]}, "run_times": {"this_property": ["r²SCAN relaxation in a fixed cell, 4 runs (6 atoms, 11×11×11 k-mesh, spin-polarised): from 10 s (1 step) to 15 s (3 steps) on 16 vCPUs (AMD EPYC), summing to 48 s."]}}